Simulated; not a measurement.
{"formula": "Y2Ru5AlSi2", "space_group": "P4/mbm", "property": "electric field gradients and quadrupole couplings", "method": {"name": "r²SCAN", "program": "dft", "known_error": "In our tests on 74 crystals, 83 quadrupole couplings of various elements lay typically 10% from the measured ones, and within 25% four times in five, though small ones can be far off."}, "notes": ["The gradients are for atoms at rest. Vzz is the tensor's principal value of largest size. A coupling is the size of eQVzz/h, for the isotope's tabulated quadrupole moment Q (Stone, IAEA, INDC(NDS)-0833, 2021). A site's number counts its element's sites in the structure's order."], "structure": {"cell": {"a": 9.921, "c": 3.202}, "sites": [["Y", "4g", 0.1731, 0.6731, 0], ["Ru", "2c", 0, 0.5, 0.5], ["Ru", "8j", 0.0674, 0.2071, 0.5], ["Al", "2a", 0, 0, 0], ["Si", "4g", 0.3723, 0.8723, 0]], "relaxed_in": "r²SCAN", "starting_structure": "a calculated one from the Alexandria database"}, "values": {"sites": {"Y": {"Vzz_1e21_V_per_m2": 10.8, "asymmetry": 0.65}, "Ru1": {"Vzz_1e21_V_per_m2": -5.4, "asymmetry": 0.75, "isotope": "101Ru", "quadrupole_coupling_size_MHz": 60.0, "highest_NQR_line_MHz": 16.6}, "Ru2": {"Vzz_1e21_V_per_m2": null}, "Al": {"Vzz_1e21_V_per_m2": 1.07, "asymmetry": 0.0, "Vzz_axis": "along c", "isotope": "27Al", "quadrupole_coupling_size_MHz": 3.8, "highest_NQR_line_MHz": 1.14}, "Si": {"Vzz_1e21_V_per_m2": -0.68, "asymmetry": 0.12}}}, "ground_state": {"method": "r²SCAN", "program": "dft", "energy_above_hull_meV_per_atom": 29, "magnetic_order": "none"}, "notes_on_the_results": {"notes": ["In 10²¹ V/m², Vzz comes out as −1.71 (asymmetry 0.50) at Ru2. That isn't given as a value, since it changes much with the k-points.", "By Löwdin's projections, Al's p orbital along the axis of Vzz holds 0.68 electrons, and the two across it 0.80 each on average. These counts move charge from anions to cations, so they compare only between sites with like neighbours, and to about 0.03 electron. In our tests an imbalance of under 0.2 electron followed the gradient poorly.", "At Y, Ru1 and Si, a coarser mesh of k-points may change the gradient by up to a quarter, or by 0.04 × 10²¹ V/m² where it is small."]}, "run_times": {"this_property": ["r²SCAN single point with electric field gradients, 2 runs (20 atoms): 15 s (600 k-points) and 16 s (288 k-points) on 16 vCPUs (Intel Xeon).", "r²SCAN single point (20 atoms, 288 k-points): 27 s on 16 vCPUs (Intel Xeon).", "Together these used 15 vCPU-minutes."]}}